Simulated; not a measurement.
{"property": "core-level binding energies and their shifts (XPS)", "surface": "bare AlN(10-10)", "species": "NF3 (nitrogen trifluoride), adsorbed whole. Its N is bonded to 1 Al of the surface.", "structure_from": "r²SCAN+rVV10 in our DFT code relaxed it, after a search with a learned potential. It's the lowest structure found in which the adsorbate stays whole, but the search also met a lower product of a reaction. In that functional it lies at -0.54 eV from the clean slab and the free adsorbate.", "series": ["Core levels after adsorption of fluorinating gases on bare AlN(10-10), changing the gas", "Core levels after adsorption of the compounds MF3 on bare AlN(10-10), changing the central atom M", "Core levels after adsorption of NF3 on the bare nonpolar faces of hexagonal semiconductors, changing the compound"], "slab": "The slab was cut from the bulk crystal, with 4 bilayers and a bare, relaxed back. The lowest 2 are held. Here its cell has 48 Al, 49 N and 3 F in all, on 0.93 nm², which makes 1.08 of the added species per nm².", "definition": "A binding energy is the energy that takes one electron out of that atom's core shell, with the other electrons relaxed and the nuclei held, as in the main line of an X-ray photoelectron spectrum (XPS). It counts from the clean face's vacuum level, with the substrate's own lines held where they are on the clean face, as spectra are aligned in practice. A measured spectrum counts from the sample's Fermi level, and so lies several eV lower, so it's the distances between the lines here, the substrate's included, that compare with one. A shift is this line less the other, so that a positive one is a higher binding energy. Its initial-state part is the change in the depth of the shell's Kohn–Sham level without a hole, and its final-state part is the rest, which is negative where the hole is better screened. Satellites, multiplets and vibrations are left out.", "method": "Plane-wave PAW DFT in VASP 6.6.1, in r²SCAN, HSE06 and PBEsol, all on that one structure, with a cutoff of 450 eV, real-space projectors, Gaussian smearing of 0.05 eV, the Γ point, and the Coulomb kernel cut off across the vacuum. The PAW files are Al_GW, N_GW and F. Each energy is the difference of two self-consistent total energies, with and without the hole (ΔSCF). The hole is spherical and has no spin, and the rest of the core is frozen. The runs have no spin. The electron leaves the slab. Our own classical correction turns the thin slab, with a hole in every cell, into a thick solid with one hole. It treats the hole as a charge in a layered dielectric (after Komsa and Pasquarello, Phys. Rev. Lett. 110, 095505, 2013), whose permittivity is the slab's own answer to a field in r²SCAN. With a hole the bands' fillings are held, with few or no empty bands, so VASP's warnings of too few bands and of their order are expected. The energy is minimised until a step gains under 3 meV, or for at most 16 steps (twice, if those still gain over 30), in PBEsol from the ground state's orbitals, and then in each other functional from the last one's. That aims at the state which grows out of the ground state, though where the hole pulls an empty level down, electrons can drift into it. Charges are Bader's, from critic2, and count the hole's own. They're only a rough guide to a shift, since a hole makes its atom's basin swell, and the border between two atoms of one element moves easily. So a species' gain of Bader electrons overstates what the hole draws from the slab, most of all where its atom is bonded to the surface. A bond here is a distance within about 0.4 Å of the sum of two covalent radii.", "scale": "The calculation gives only differences, so each functional is made to match one measured line of each element, which no shift depends on: N 1s at 405.52 eV in NH3 gas (as given by Jana and Herbert, 2023); F 1s at 694.31 eV in HF gas (as given by Beach, 1985); Al 2p3/2 at 72.7 eV from the Fermi level in aluminium (as given by Preobrajenski et al., 2021), with HSE06 made to match r²SCAN on AlCl3 gas instead. ", "known_errors": "Our lab check was on OH, water and small molecules on oxides, half of them on TiO₂. r²SCAN missed 14 measured shifts between two lines of one element in one sample by 0.30 eV on average, or 11% of their mean size (HSE06 by 0.31 eV and PBEsol by 0.29 eV), and by 1.1 at most, and had the right sign in 14 of the 14 of 0.2 eV or more. It missed 4 distances between lines of unlike elements by 0.34 eV on average, or 0.16% (HSE06 by 0.26 eV and PBEsol by 0.53 eV), and by 0.5 at most. That met our own marks. It had no case like this one, with such a species on this sort of substrate, so these values' errors may be larger. The scale of Al is set in a metallic crystal, and carries over to other materials less well. On such scales r²SCAN's binding energies of gases were off from measurements by -0.1 to +0.1 eV for Sn, -1.2 to -0.3 eV for Ti, -1.1 to -0.3 eV for Cr, +0.3 to +0.4 eV for Fe and +0.2 to +0.9 eV for Co (at most 0.3%), and no other element was tested. A distance between such a line and another element's has that error too, and shifts between like compounds should be surer. On the molecules by which we chose the PAW files, r²SCAN's shifts differed on average from those of all-electron PySCF, whose whole core relaxes, by 0.04 eV for N (1%; 8 molecules; 0.02 eV in the final-state part alone), 0.03 eV for F (3%; 8 molecules; 0.01 eV in the final-state part alone) and 0.15 eV for Al (6%; 6 molecules; 0.09 eV in the final-state part alone). In tests on a few insulators and semiconductors, a line moved by 0.03 eV on average and 0.16 at most with the holes twice as far apart, at the same coverage (21 holes, in PBEsol); by 0.03 eV on average and 0.10 at most with a thicker slab (9 holes, in PBEsol); by 0.01 eV on average and 0.08 at most with a finer k-mesh (15 holes, in PBEsol); by 0.03 eV on average and 0.13 at most with a cutoff of 600 eV and exact projectors (9 holes, in r²SCAN). Between our thin slabs of one compound, the distance of the substrate's own lines from each other varies by up to about 0.4 eV (0.7 in SrTiO₃). No shift of a surface species from a free molecule was checked against measurements, and such a one also has the error of the face's vacuum level. The lines are for this coverage, and include the field of the species in the other cells. In three PBEsol tests outside metals, a quarter of the coverage moved a line by 0.14 to 0.37 eV, or 14 to 27% of the species' change to the vacuum level. A line also depends on its structure: bonds 0.02 Å shorter moved one molecule's Hf 4f by 0.22 eV.", "substrate": {"about": "Its own lines are of a hole on one atom near the clean slab's middle, which is only 4 Å under its outermost atoms, moved by their initial-state shifts to the mean of that element's atoms there.", "binding_energy_eV": {"Al 2p3/2": {"r²SCAN": 77.53, "HSE06": 77.4, "PBEsol": 77.48}, "N 1s": {"r²SCAN": 401.11, "HSE06": 401.12, "PBEsol": 401.35}}, "electronic_permittivity_in_the_slab's_middle_in_r²SCAN": 4.4, "change_of_the_vacuum_level_from_the_clean_face's_in_r²SCAN_eV": -0.38}, "lines": [{"line": "N 1s", "atom": "N1", "which_is": "N in NF3, bonded to 3 F, and to Al of the surface", "atoms_like_it_with_itself": 1, "bond_lengths_ang": {"F": [1.36, 1.36, 1.36], "surface Al": [2.27]}, "height_over_the_clean_face's_outermost_heavy_atom_ang": 2.0, "binding_energy_eV": {"r²SCAN": null, "HSE06": null, "PBEsol": null}}, {"line": "F 1s", "atom": "F2", "which_is": "F in NF3, bonded to N", "atoms_like_it_with_itself": 3, "bond_lengths_ang": {"N": [1.36]}, "height_over_the_clean_face's_outermost_heavy_atom_ang": 2.4, "binding_energy_eV": {"r²SCAN": null, "HSE06": null, "PBEsol": null}, "in_r²SCAN": {"range_of_the_like_atoms'_initial-state_shifts_from_this_one_eV": [-0.07, 0.0]}}, {"line": "Al 2p3/2", "atom": "Al3", "which_is": "surface Al bonded to 3 N, and to N of the species", "atoms_like_it_with_itself": 1, "bond_lengths_ang": {"N": [1.77, 1.85, 1.85], "species N": [2.27]}, "height_over_the_clean_face's_outermost_heavy_atom_ang": -0.1, "binding_energy_eV": {"r²SCAN": 78.32, "HSE06": 78.26, "PBEsol": 78.22}, "shifts": [{"from": "the substrate's own line", "eV": {"r²SCAN": 0.79, "HSE06": 0.85, "PBEsol": 0.74}, "initial-state_part_in_r²SCAN_eV": 0.58, "final-state_part_in_r²SCAN_eV": 0.21}], "in_r²SCAN": {"bader_charge_without_and_with_the_hole_e": [2.38, 2.62], "correction_for_the_hole's_images_already_included_eV": 3.25}}], "agreement_of_the_functionals": {"shifts_whose_sign_they_agree_on": 1, "shifts_whose_sign_they_disagree_on": 0, "their_mean_span": "0.11 eV, or 14% of the shifts' mean size"}, "clean_face's_top_atoms'_binding_energies_in_r²SCAN_eV": ["N bonded to 3 Al, 0.0 Å deep: 400.17", "Al bonded to 3 N, 0.2 Å deep: 78.31", "Al bonded to 4 N, 0.8 Å deep: 77.14", "N bonded to 4 Al, 0.8 Å deep: 401.69"], "structure": {"about": "In Å, with z along the outward normal. The atoms with lines are numbered, and the rest of the species and the slab's nearest atoms follow.", "cell_ang": [[10.556, 0.0, 0.0], [-4.685, 8.773, 0.0], [0.0, 0.0, 22.0]], "atoms": ["N1 0.00 0.00 0.00", "F2 -0.60 -1.16 0.40", "Al3 -0.34 0.63 -2.16", "F 1.30 -0.14 0.39", "F -0.49 0.92 0.88", "N -1.17 2.18 -2.02", "N -1.36 -0.75 -2.85", "N 1.37 0.71 -2.85", "Al -2.81 1.96 -2.78", "Al -0.08 3.42 -2.78", "Al -1.66 -0.19 -4.69", "Al 1.07 1.26 -4.69", "Al 2.39 2.10 -2.23", "Al -3.08 -0.83 -2.23", "Al -0.47 -2.42 -2.79", "Al 2.27 -0.96 -2.79", "N 1.17 -2.21 -2.02", "N -2.55 1.47 -4.66", "N 0.19 2.93 -4.66", "N -0.01 0.00 -5.55", "N 1.57 3.64 -2.01", "N -3.91 0.72 -2.01"]}, "run_times": ["the ground state of a slab in VASP, in PBEsol and then r²SCAN and then HSE06, with its answer to a field (100 atoms): 540 s on 16 vCPUs (AMD EPYC).", "a core hole of a slab in VASP, in PBEsol and then r²SCAN and then HSE06, 3 runs (100 atoms): 424 to 681 s each on 16 vCPUs (AMD EPYC)."]}